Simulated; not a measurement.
{"formula": "HfTi5In4", "space_group": "P4/mmm", "property": "a calculation that gave no result", "of": {"calculation": "magnetocrystalline anisotropy", "settings": {"functional": "r2SCAN", "self-consistent": false}}, "method": {"name": "magnetocrystalline anisotropy, for the crystal as relaxed in r²SCAN", "program": "dft"}, "notes": ["The remaining notes are on the crystal's structure and ground state.", "r²SCAN can give a metal moments that are too large, or that the real one lacks, and can choose the wrong order."], "caution": "The crystal's structure or ground state is in some doubt; see the notes after the results.", "structure": {"cell": {"a": 2.997, "c": 21.639}, "sites": [["Hf", "1a", 0, 0, 0], ["Ti", "1d", 0.5, 0.5, 0.5], ["Ti", "2h", 0.5, 0.5, 0.0992], ["Ti", "2h", 0.5, 0.5, 0.3018], ["In", "2g", 0, 0, 0.2018], ["In", "2g", 0, 0, 0.4016]], "relaxed_in": "r²SCAN", "starting_structure": "a calculated one from the Alexandria database"}, "ground_state": {"method": "r²SCAN", "program": "dft", "energy_above_hull_meV_per_atom": 35, "magnetic_order": "antiferromagnetic", "kind_of_order_is_decided_in_this_method": false}, "notes_on_the_results": {"notes": ["The anisotropy is not settled, since the spins' response to spin–orbit coupling could not be solved.", "The remaining notes are on the crystal's structure and ground state.", "The magnetic order is undecided, since the lowest states are too close to rank with confidence."]}, "run_times": {"this_calculation": ["r²SCAN single point with force-theorem magnetic anisotropy, stopped by an error (20 atoms, 169 k-points, spin-polarised): 15 min on 16 vCPUs (AMD EPYC)."]}}